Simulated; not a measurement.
{"formula": "PrMgGa", "space_group": "P-62m", "property": "orbital make-up of the electronic states", "method": {"name": "r²SCAN, with Löwdin's projections of the states", "program": "our DFT code", "known_error": "In our tests on 61 crystals, our DFT code and VASP agreed within 0.05 eV on a centre and 1 point on a share nine times in ten, but another choice of orbitals often changes a share by 10 to 60% of itself, and typically moves a centre by 0.1 eV, or by 0.3 for an early metal's d and 0.7 for a metal's p."}, "notes": ["Our DFT code projects the states on free atoms' orbitals, made orthogonal by Löwdin's method, and our own script averages over energy, so counts and shares are approximate.", "A shell's centre is the mean energy of the middle 80% of its filled states, over all its element's atoms, and its marks are the means around their 10% and 90% points. Its count includes its share of the bonds, so a formally empty shell has one too.", "Energies are from the Fermi level, and states are counted down to −17 eV. A shell may have gaps between its marks, so its centre is a mean and needn't be a level. Weight in a distant band can pull a mark far out, and the centre too.", "Densities of states are of both spins, and are converged to about 5%, except beside narrow peaks and in dips. Those at the Fermi level are averaged over about 0.1 eV, so beside a steep edge they take in its tail.", "The rest of the states lies in shells that aren't named, such as most elements' outer s, or in no orbital, as between the atoms. Most metals' empty p shells aren't projected on, so their neighbours' counts and shares take in part of that weight.", "The d shell of Pr is wide enough to take in part of the neighbours' states, so its weight in the filled states and at the Fermi level can be too high.", "The remaining notes are on the crystal's structure and ground state.", "Pr is calculated as trivalent, with its 4f electrons held in the core, so their moment and levels are left out. Its PAW file is pslibrary's, regenerated with an added f projector that was set by agreement with VASP."], "caution": "The crystal's structure or ground state is in some doubt; see the notes after the results.", "values": {"filled_shells": {"Pr 5d": {"electrons_per_atom": 2.3, "centre_eV": -1.73, "lower_mark_eV": -5.2, "upper_mark_eV": -0.5}, "Ga 4s": {"electrons_per_atom": 1.3, "centre_eV": -6.22, "lower_mark_eV": -7.2, "upper_mark_eV": -3.8}, "Ga 4p": {"electrons_per_atom": 2.9, "centre_eV": -1.65, "lower_mark_eV": -3.5, "upper_mark_eV": -0.5}}, "states_at_the_fermi_level_per_eV_per_atom": 0.12, "mean_states_per_eV_per_atom_in_ranges_from_the_fermi_level": {"−1.5 to 0 eV": 0.71, "−0.3 to 0 eV": 0.19, "0 to 0.3 eV": 0.33, "0 to 1.5 eV": 0.62}, "shares_at_the_fermi_level_percent": {"Pr 5d": 60, "Ga 4p": 26, "Ga 4s": 1, "the rest": 13}, "states_at_the_fermi_level_per_eV_per_atom_of_its_element": {"Pr 5d": 0.22, "Ga 4s": 0.002, "Ga 4p": 0.098}}, "structure": {"cell": {"a": 7.504, "c": 4.558}, "sites": [["Pr", "3f", 0.4224, 0, 0], ["Mg", "3g", 0.7583, 0, 0.5], ["Ga", "1a", 0, 0, 0], ["Ga", "2d", "1/3", "2/3", 0.5]], "relaxed_in": "r²SCAN", "starting_structure": "a measured one from the Crystallography Open Database"}, "ground_state": {"method": "r²SCAN", "program": "our DFT code", "energy_above_hull_meV_per_atom": 0, "magnetic_order_without_4f_moments": "none"}, "notes_on_the_results": {"notes": ["Within 1.5 eV of the Fermi level the density of states, per eV and atom and averaged over about 0.1 eV, is highest (1.15) at −1.00 eV. It stays above half of that from −1.58 to −0.43 eV, which reaches beyond those 1.5 eV. Within 1.5 eV of the Fermi level it is lowest (0.099) at −0.05 eV.", "The remaining notes are on the crystal's structure and ground state.", "Learned potentials relaxed some other structures of this formula and put them higher, and DFT didn't calculate them, so one may still be lower."]}, "run_times": {"this_property": ["Our DFT code, r²SCAN single point with density of states (9 atoms, 288 k-points, 1,500-point k-mesh for the density of states): 19 s on 16 vCPUs (AMD EPYC)."]}}